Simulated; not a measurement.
{"formula": "KCaNb2O6F", "space_group": "Imma", "property": "refractive index and optical absorption", "method": {"name": "r²SCAN by independent particles, moved to HSE06's gap, without excitons, local fields, phonons or spin–orbit coupling", "program": "dft", "known_error": "In our tests on 54 crystals with direct gaps over 1.2 eV, it missed the refractive index measured below the gap by 3% on average, while Abbe numbers were about a quarter too high, and absorption near the edge was often only half the measured."}, "notes": ["The onsets share the error of HSE06's gap. In our tests on 35 oxides of early transition metals to which it gave over 4 eV, HSE06's gap was always wider than the measured one, mostly an edge of absorption, by 1.0 eV on average.", "The remaining notes are on the crystal's structure and ground state.", "In a wide-gap oxide of Ti, V, Nb, Ta, Mo or W, the gap in r²SCAN is typically 0 to 15% below the measured edge of absorption, by our tests."], "values": {"refractive_index_at_long_wavelengths": 2.08, "electronic_permittivity": 4.35, "refractive_index_at_589_nm": 2.16, "refractive_index_at_589_nm_by_polarisation": {"along a": 2.13, "along b": 2.18, "along c": 2.15}, "birefringence_at_long_wavelengths": 0.046, "birefringence_at_589_nm": 0.054, "abbe_number": 21, "onset_of_direct_absorption_at_1_per_μm_eV": 4.79, "onset_above_band_gap_eV": 0.38, "onset_of_direct_absorption_at_10_per_μm_eV": 5.0, "direct_absorption_at_589_nm_per_μm": 0, "efficiency_of_an_ideal_solar_cell_0.5_μm_thick_by_direct_absorption_percent": 0.0}, "structure": {"cell": {"a": 7.372, "b": 7.522, "c": 10.606}, "sites": [["K", "4c", 0.25, 0.25, 0.25], ["Ca", "4a", 0, 0, 0], ["Nb", "4b", 0, 0, 0.5], ["Nb", "4d", 0.25, 0.25, 0.75], ["O", "4e", 0, 0.25, 0.4412], ["O", "4e", 0, 0.25, 0.8173], ["O", "16j", 0.195, 0.0634, 0.6225], ["F", "4e", 0, 0.25, 0.0979]], "relaxed_in": "r²SCAN", "starting_structure": "a calculated one from the Materials Project"}, "ground_state": {"method": "r²SCAN", "program": "dft", "energy_above_hull_meV_per_atom": 13, "magnetic_order": "none"}, "notes_on_the_results": {"notes": ["Every transition is moved up by 1.02 eV, which makes the least direct gap 4.76 eV, as in HSE06. The band gap in HSE06 is 4.41 eV, and without phonons nothing is absorbed between the two.", "The transition across r²SCAN's least direct gap, at Γ, is allowed: its Kane energy 2|p|²/m is 1.54 eV, as a mean over polarisations (1.4 along a, 3.2 along b and 0.00 along c). That is summed over the 3 transitions within about 0.03 eV of the lowest.", "The polarisations' onsets lie close together: their spread, from where one reaches 1 per μm to where all do, is 0.02 eV.", "Up to 12 eV, the mean ε₂, smoothed by 0.1 eV, has peaks of 13 at 5.5 eV, 4.0 at 9.6 eV and 4.1 at 10.6 eV."]}, "run_times": {"this_property": ["HSE06 single point with band energies (22 atoms, 16 k-points, bands at 7 k-points): 33 s on 16 vCPUs (Intel Xeon).", "r²SCAN single point with independent-particle optics (22 atoms, 72 k-points, 36-point k-mesh for the optics, 183 bands, k·p interpolation between the k-points): 1.9 min on 4 vCPUs (Intel Xeon).", "r²SCAN single point with independent-particle optics (22 atoms, 72 k-points, 1 k-point for the optics, 68 empty bands): 31 s on 4 vCPUs (Intel Xeon).", "Together these used 19 vCPU-minutes."]}}